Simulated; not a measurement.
{"material": "amorphous Si₀.₇B₀.₃O₁.₃₅N₀.₃₄ on GaAs", "family": "amorphous insulators on silicon, germanium and other cubic channels", "design": {"channel": "GaAs", "host": "Si", "guest": "B", "share": 0.3, "nitrogen": 0.2}, "what": "one periodic stack of amorphous Si₀.₇B₀.₃O₁.₃₅N₀.₃₄ and GaAs(001), with two interfaces", "formula": "Ga48As40B18N22O90Si42", "method": "A stack is periodic, with two abrupt interfaces on GaAs(001), and has no native oxide, interlayer, hydrogen or fixed charge. Both of the channel's faces end in Ga. The insulator has just enough extra anions to take the electrons of the faces' cut bonds. The insulator was melted and quenched between the faces by the learned potential PET-MAD, with every mass set to 25 u, under restraints that keep the channel whole, its back bonds free of anions, the anions apart and the film unpolarised. Then r²SCAN relaxed it for up to about eight steps at one k-point, with the channel's inner planes held, and lined up the two sides by the potentials at their atoms. The insulator's edges are medians over 5 cells of the glass alone, which PET-MAD quenched and r²SCAN relaxed. They are from PBE0 with 1/ε∞ of exact exchange, in one snapshot of PET-MAD's zero-point and 300 K vibrations. The channel's edges are HSE06's at r²SCAN's lattice, with the valence edge raised as spin–orbit coupling raises r²SCAN's. The code is our DFT code, but for the channel's lattice and spin–orbit shift and the glass's ε∞, which are VASP's.", "check_against_measurements": {"summary": "This method failed its check, against internal photoemission from one group on 12 channels and photoemission from seven groups on silicon. Between channels, a change in the insulator's conduction edge over the channel's valence edge was 0.68 eV off (root mean square), where 0.5 was allowed and predicting no change gives 0.70. A change of insulator was 0.69 eV off for electrons, against 0.64, and 0.87 for holes, against 0.92. Without silica, both were about twice as far off as predicting no change. Against internal photoemission, the conduction edges of insulators other than silica lay 0.5 eV too low on silicon, on average, and 0.5 eV too high on germanium. Barriers for holes were 0.7 eV too high on average, and Al₂O₃'s and HfO₂'s on silicon 0.9 to 2.3 eV too high. Nine of the alloy channels weren't compared, SiGe among them. The channel's gap, which the barrier for electrons subtracts, is unchecked, as are the density, the permittivity and the bonds.", "properties": {}}, "caveats": ["The potential feels no long-range field, and it sets where the ions near the interface end up, and so the interface's dipole. Melting eight pairs again in r²SCAN moved their mean barriers by up to 0.7 eV, and the standard errors leave that out.", "A stack has a gap if r²SCAN gives it over 0.3 eV at its one k-point. The others are averaged in, and the mean is unsound if they are the majority.", "By our own rule, a cell is partly crystallised if its cations' strongest Bragg peak is over half a perfect crystal's. Glassy ones have 0.15 to 0.4 of it, and some lie between.", "The hybrid's gaps of these glasses can miss those of real films by about 2 eV either way. Silica's is 9.9 eV against a measured 8.9 (Afanas'ev and Stesmans, 2000)."], "this_stack": {"electron_barrier_ev": 3.681, "hole_barrier_ev": 2.931, "r2scan_gap_at_one_k_point_ev": 0.641}, "mean_of_all_stacks": {"electron_barrier_ev": null, "hole_barrier_ev": null, "percent_with_a_gap": 40.0}, "partly_crystallised": false, "strongest_bragg_peak_of_the_cations": 0.145, "mean_atom_of_the_channel_faces": {"bonds_to_insulator_anions": 1.812, "bonds_to_insulator_cations": 0.0, "bonds_along_the_face": 0.0, "share_with_under_four_bonds": 0.188}, "largest_force_left_ev_angstrom": 0.133, "quench_ps": 13.8, "structure_from_learned_potential": {"lattice_angstrom": [[11.336, 0.0, 0.0], [0.0, 11.336, 0.0], [0.0, 0.0, 34.424]], "sites_fractional": [["Ga", 0.995, 0.9941, 0.4018], ["Ga", 0.2498, 0.2185, 0.4128], ["Ga", 0.9617, 0.4614, 0.4057], ["Ga", 0.2384, 0.7993, 0.4118], ["Ga", 0.5646, 0.0498, 0.4182], ["Ga", 0.7658, 0.2645, 0.411], ["Ga", 0.5193, 0.5532, 0.4133], ["Ga", 0.7844, 0.8045, 0.4248], ["As", 0.1324, 0.3668, 0.3757], ["As", 0.3973, 0.1294, 0.3707], ["As", 0.1257, 0.8855, 0.3608], ["As", 0.3624, 0.6431, 0.376], ["As", 0.6212, 0.3904, 0.3759], ["As", 0.868, 0.1297, 0.3667], ["As", 0.6403, 0.887, 0.3774], ["As", 0.8694, 0.6337, 0.3765], ["Ga", 0.0037, 0.2502, 0.3291], ["Ga", 0.2637, 0.0108, 0.3276], ["Ga", 0.9958, 0.7459, 0.3293], ["Ga", 0.2525, 0.5022, 0.3317], ["Ga", 0.5034, 0.2618, 0.3297], ["Ga", 0.7498, 0.0002, 0.3278], ["Ga", 0.4998, 0.7534, 0.332], ["Ga", 0.7519, 0.5063, 0.3315], ["As", 0.125, 0.125, 0.2882], ["As", 0.375, 0.375, 0.2882], ["As", 0.125, 0.625, 0.2882], ["As", 0.375, 0.875, 0.2882], ["As", 0.625, 0.125, 0.2882], ["As", 0.875, 0.375, 0.2882], ["As", 0.625, 0.625, 0.2882], ["As", 0.875, 0.875, 0.2882], ["Ga", 0.0, 0.0, 0.247], ["Ga", 0.25, 0.25, 0.247], ["Ga", 0.0, 0.5, 0.247], ["Ga", 0.25, 0.75, 0.247], ["Ga", 0.5, 0.0, 0.247], ["Ga", 0.75, 0.25, 0.247], ["Ga", 0.5, 0.5, 0.247], ["Ga", 0.75, 0.75, 0.247], ["As", 0.125, 0.375, 0.2058], ["As", 0.375, 0.125, 0.2058], ["As", 0.125, 0.875, 0.2058], ["As", 0.375, 0.625, 0.2058], ["As", 0.625, 0.375, 0.2058], ["As", 0.875, 0.125, 0.2058], ["As", 0.625, 0.875, 0.2058], ["As", 0.875, 0.625, 0.2058], ["Ga", 0.0, 0.25, 0.1647], ["Ga", 0.25, 0.0, 0.1647], ["Ga", 0.0, 0.75, 0.1647], ["Ga", 0.25, 0.5, 0.1647], ["Ga", 0.5, 0.25, 0.1647], ["Ga", 0.75, 0.0, 0.1647], ["Ga", 0.5, 0.75, 0.1647], ["Ga", 0.75, 0.5, 0.1647], ["As", 0.125, 0.125, 0.1235], ["As", 0.375, 0.375, 0.1235], ["As", 0.125, 0.625, 0.1235], ["As", 0.375, 0.875, 0.1235], ["As", 0.625, 0.125, 0.1235], ["As", 0.875, 0.375, 0.1235], ["As", 0.625, 0.625, 0.1235], ["As", 0.875, 0.875, 0.1235], ["Ga", 0.0082, 0.9983, 0.0823], ["Ga", 0.241, 0.2534, 0.0788], ["Ga", 0.9986, 0.4992, 0.0824], ["Ga", 0.2526, 0.7456, 0.0825], ["Ga", 0.4971, 0.0056, 0.0817], ["Ga", 0.751, 0.2502, 0.0812], ["Ga", 0.4994, 0.499, 0.0825], ["Ga", 0.7437, 0.7563, 0.0838], ["As", 0.1182, 0.394, 0.035], ["As", 0.3704, 0.1249, 0.0387], ["As", 0.1331, 0.8692, 0.0404], ["As", 0.3841, 0.6295, 0.0416], ["As", 0.6164, 0.3709, 0.0383], ["As", 0.8845, 0.1259, 0.0416], ["As", 0.6234, 0.8798, 0.0422], ["As", 0.8649, 0.6241, 0.0439], ["Ga", 0.9815, 0.2676, 0.9968], ["Ga", 0.2945, 0.9579, 0.9989], ["Ga", 0.9756, 0.7662, 0.0063], ["Ga", 0.2802, 0.5051, 0.9956], ["Ga", 0.4605, 0.2757, 0.996], ["Ga", 0.7749, 0.9777, 0.0048], ["Ga", 0.5054, 0.756, 0.9974], ["Ga", 0.6925, 0.5487, 0.0097], ["O", 0.3357, 0.2464, 0.7352], ["O", 0.11, 0.5456, 0.7993], ["N", 0.4344, 0.6697, 0.5331], ["O", 0.796, 0.1249, 0.583], ["Si", 0.2106, 0.9476, 0.9099], ["O", 0.4561, 0.1435, 0.6744], ["N", 0.8663, 0.3514, 0.5829], ["O", 0.537, 0.068, 0.893], ["Si", 0.3681, 0.5431, 0.6277], ["B", 0.3556, 0.9963, 0.5328], ["Si", 0.465, 0.0752, 0.6312], ["O", 0.3145, 0.5481, 0.7966], ["Si", 0.9602, 0.9781, 0.8813], ["O", 0.433, 0.319, 0.8045], ["Si", 0.001, 0.07, 0.4867], ["O", 0.0959, 0.4904, 0.4978], ["N", 0.7919, 0.8878, 0.7667], ["Si", 0.3543, 0.1338, 0.7072], ["O", 0.1507, 0.7712, 0.4541], ["B", 0.0293, 0.6784, 0.5926], ["Si", 0.7742, 0.943, 0.8153], ["O", 0.3343, 0.9981, 0.8932], ["Si", 0.5517, 0.6406, 0.5015], ["Si", 0.3251, 0.0083, 0.7903], ["N", 0.4899, 0.6964, 0.8268], ["Si", 0.6325, 0.8526, 0.6278], ["B", 0.162, 0.8531, 0.7559], ["N", 0.8476, 0.4565, 0.6904], ["O", 0.032, 0.6737, 0.9606], ["O", 0.5758, 0.4914, 0.503], ["N", 0.6192, 0.6699, 0.8871], ["Si", 0.7264, 0.1452, 0.4926], ["Si", 0.4713, 0.7359, 0.6786], ["O", 0.7699, 0.8405, 0.6246], ["O", 0.4001, 0.8593, 0.9764], ["Si", 0.0169, 0.5945, 0.52], ["B", 0.879, 0.4503, 0.842], ["Si", 0.6259, 0.8243, 0.8832], ["O", 0.2566, 0.5026, 0.6539], ["B", 0.2024, 0.4464, 0.51], ["O", 0.9084, 0.0789, 0.9119], ["O", 0.9861, 0.2528, 0.7075], ["Si", 0.523, 0.3501, 0.8401], ["O", 0.8397, 0.3761, 0.8691], ["Si", 0.52, 0.8382, 0.8126], ["B", 0.4265, 0.1952, 0.5584], ["O", 0.2392, 0.0783, 0.6858], ["O", 0.6798, 0.2723, 0.5107], ["B", 0.348, 0.5836, 0.5451], ["N", 0.3359, 0.1234, 0.539], ["O", 0.7017, 0.5059, 0.6394], ["O", 0.5512, 0.6504, 0.4534], ["O", 0.0978, 0.1353, 0.5139], ["O", 0.5772, 0.9878, 0.6314], ["N", 0.5189, 0.4984, 0.8449], ["N", 0.9341, 0.66, 0.7679], ["O", 0.8278, 0.6705, 0.9267], ["Si", 0.9148, 0.1425, 0.6889], ["O", 0.9275, 0.7419, 0.5949], ["Si", 0.3176, 0.2705, 0.7822], ["Si", 0.8414, 0.8247, 0.9346], ["Si", 0.5647, 0.2004, 0.911], ["O", 0.7309, 0.0696, 0.964], ["B", 0.8811, 0.4342, 0.5583], ["Si", 0.0209, 0.8084, 0.4683], ["N", 0.0849, 0.6504, 0.5573], ["O", 0.077, 0.6148, 0.898], ["O", 0.4252, 0.9498, 0.8178], ["Si", 0.8037, 0.3684, 0.916], ["O", 0.6662, 0.2842, 0.623], ["O", 0.0978, 0.2152, 0.9612], ["B", 0.6783, 0.1823, 0.8063], ["O", 0.7783, 0.8539, 0.4742], ["O", 0.4699, 0.2934, 0.5389], ["Si", 0.117, 0.5358, 0.6574], ["Si", 0.3437, 0.0134, 0.4601], ["O", 0.3008, 0.9497, 0.5002], ["O", 0.4181, 0.8614, 0.6962], ["O", 0.5081, 0.2017, 0.9528], ["B", 0.8646, 0.8468, 0.5958], ["O", 0.5218, 0.8375, 0.7653], ["N", 0.7117, 0.2362, 0.9081], ["O", 0.254, 0.6019, 0.953], ["O", 0.0822, 0.5854, 0.7014], ["O", 0.2949, 0.5209, 0.5162], ["O", 0.6408, 0.4872, 0.7039], ["O", 0.6695, 0.0256, 0.5097], ["O", 0.4308, 0.9239, 0.5527], ["Si", 0.7365, 0.0127, 0.7451], ["B", 0.4537, 0.9812, 0.8943], ["N", 0.8906, 0.9727, 0.8398], ["Si", 0.6134, 0.4191, 0.6168], ["Si", 0.589, 0.3717, 0.5302], ["O", 0.0363, 0.0906, 0.4412], ["O", 0.6965, 0.6742, 0.7469], ["Si", 0.4526, 0.565, 0.8051], ["O", 0.8949, 0.5151, 0.5321], ["B", 0.1463, 0.1166, 0.9581], ["Si", 0.9676, 0.5569, 0.8015], ["O", 0.4801, 0.6493, 0.715], ["N", 0.1987, 0.0132, 0.955], ["O", 0.4017, 0.0338, 0.7438], ["B", 0.2363, 0.0202, 0.6493], ["O", 0.0112, 0.9276, 0.4944], ["N", 0.6189, 0.6467, 0.9717], ["Si", 0.7988, 0.2467, 0.6077], ["O", 0.3393, 0.006, 0.6292], ["O", 0.688, 0.1541, 0.4441], ["Si", 0.7222, 0.8874, 0.5166], ["O", 0.9836, 0.0329, 0.672], ["O", 0.6259, 0.4362, 0.5702], ["O", 0.1057, 0.994, 0.8815], ["O", 0.892, 0.754, 0.707], ["O", 0.056, 0.4062, 0.6537], ["B", 0.0167, 0.9929, 0.6352], ["O", 0.9657, 0.6884, 0.487], ["O", 0.7185, 0.8682, 0.9154], ["N", 0.7093, 0.0801, 0.7905], ["N", 0.6515, 0.8712, 0.8358], ["O", 0.8742, 0.2311, 0.6507], ["B", 0.8463, 0.0136, 0.58], ["N", 0.9362, 0.9667, 0.6049], ["O", 0.6018, 0.7773, 0.6669], ["O", 0.0759, 0.636, 0.6281], ["O", 0.6446, 0.2803, 0.8205], ["O", 0.4926, 0.8663, 0.8929], ["O", 0.2231, 0.3279, 0.5115], ["O", 0.3209, 0.9329, 0.4224], ["Si", 0.9595, 0.5952, 0.9248], ["Si", 0.6779, 0.6092, 0.9287], ["Si", 0.4956, 0.9242, 0.7297], ["O", 0.2036, 0.8059, 0.917], ["O", 0.9485, 0.8514, 0.9055], ["O", 0.6998, 0.4683, 0.9261], ["O", 0.87, 0.1294, 0.4936], ["Si", 0.8028, 0.1477, 0.9343], ["B", 0.2119, 0.4847, 0.7951], ["O", 0.9053, 0.4231, 0.8034], ["Si", 0.8182, 0.747, 0.7488], ["O", 0.4694, 0.1659, 0.5946], ["N", 0.276, 0.1524, 0.4602], ["Si", 0.0083, 0.6844, 0.724], ["O", 0.6171, 0.9899, 0.7195], ["N", 0.615, 0.7765, 0.5195], ["O", 0.4768, 0.448, 0.6298], ["O", 0.2125, 0.3653, 0.7877], ["O", 0.8131, 0.0969, 0.7175], ["O", 0.4956, 0.2873, 0.8801], ["Si", 0.1591, 0.6795, 0.9319], ["O", 0.5339, 0.5199, 0.77], ["N", 0.8059, 0.9108, 0.5576], ["O", 0.3991, 0.675, 0.6443], ["O", 0.1114, 0.7867, 0.7311], ["O", 0.8668, 0.2727, 0.9534], ["Si", 0.5001, 0.7954, 0.5519], ["O", 0.2901, 0.1416, 0.8009], ["O", 0.948, 0.8465, 0.4263], ["O", 0.1381, 0.9792, 0.6315], ["O", 0.8686, 0.3665, 0.4327], ["Si", 0.5941, 0.5831, 0.7333], ["B", 0.7357, 0.4838, 0.678], ["Si", 0.9432, 0.3608, 0.6779], ["N", 0.2175, 0.9208, 0.779], ["N", 0.8647, 0.8584, 0.9804], ["Si", 0.2306, 0.1869, 0.5069], ["O", 0.3619, 0.3842, 0.9773], ["O", 0.9089, 0.5705, 0.8463], ["O", 0.4845, 0.0334, 0.4621], ["B", 0.5483, 0.6196, 0.8569], ["O", 0.553, 0.7875, 0.5951], ["O", 0.3283, 0.5545, 0.583], ["O", 0.9197, 0.4634, 0.9307]]}, "structure_after_r2scan": {"lattice_angstrom": [[11.336, 0.0, 0.0], [0.0, 11.336, 0.0], [0.0, 0.0, 34.424]], "sites_fractional": [["Ga", 0.9925, 0.989, 0.4008], ["Ga", 0.2555, 0.2156, 0.4092], ["Ga", 0.9885, 0.4532, 0.4229], ["Ga", 0.2363, 0.7886, 0.4116], ["Ga", 0.5675, 0.0429, 0.417], ["Ga", 0.774, 0.2616, 0.4116], ["Ga", 0.5183, 0.5404, 0.409], ["Ga", 0.7868, 0.784, 0.4207], ["As", 0.1333, 0.3656, 0.3769], ["As", 0.4027, 0.1242, 0.3688], ["As", 0.1259, 0.8814, 0.3608], ["As", 0.3615, 0.6381, 0.3747], ["As", 0.6267, 0.3834, 0.3748], ["As", 0.8685, 0.1269, 0.366], ["As", 0.6418, 0.8804, 0.376], ["As", 0.8817, 0.617, 0.38], ["Ga", 0.0037, 0.2509, 0.3297], ["Ga", 0.2626, 0.0087, 0.3278], ["Ga", 0.9934, 0.7418, 0.3305], ["Ga", 0.251, 0.5007, 0.3315], ["Ga", 0.5058, 0.2608, 0.3288], ["Ga", 0.7474, 0.998, 0.3276], ["Ga", 0.5012, 0.7554, 0.3324], ["Ga", 0.7564, 0.506, 0.3324], ["As", 0.125, 0.125, 0.2882], ["As", 0.375, 0.375, 0.2882], ["As", 0.125, 0.625, 0.2882], ["As", 0.375, 0.875, 0.2882], ["As", 0.625, 0.125, 0.2882], ["As", 0.875, 0.375, 0.2882], ["As", 0.625, 0.625, 0.2882], ["As", 0.875, 0.875, 0.2882], ["Ga", 0.0, 0.0, 0.247], ["Ga", 0.25, 0.25, 0.247], ["Ga", 0.0, 0.5, 0.247], ["Ga", 0.25, 0.75, 0.247], ["Ga", 0.5, 0.0, 0.247], ["Ga", 0.75, 0.25, 0.247], ["Ga", 0.5, 0.5, 0.247], ["Ga", 0.75, 0.75, 0.247], ["As", 0.125, 0.375, 0.2058], ["As", 0.375, 0.125, 0.2058], ["As", 0.125, 0.875, 0.2058], ["As", 0.375, 0.625, 0.2058], ["As", 0.625, 0.375, 0.2058], ["As", 0.875, 0.125, 0.2058], ["As", 0.625, 0.875, 0.2058], ["As", 0.875, 0.625, 0.2058], ["Ga", 0.0, 0.25, 0.1647], ["Ga", 0.25, 0.0, 0.1647], ["Ga", 0.0, 0.75, 0.1647], ["Ga", 0.25, 0.5, 0.1647], ["Ga", 0.5, 0.25, 0.1647], ["Ga", 0.75, 0.0, 0.1647], ["Ga", 0.5, 0.75, 0.1647], ["Ga", 0.75, 0.5, 0.1647], ["As", 0.125, 0.125, 0.1235], ["As", 0.375, 0.375, 0.1235], ["As", 0.125, 0.625, 0.1235], ["As", 0.375, 0.875, 0.1235], ["As", 0.625, 0.125, 0.1235], ["As", 0.875, 0.375, 0.1235], ["As", 0.625, 0.625, 0.1235], ["As", 0.875, 0.875, 0.1235], ["Ga", 0.0074, 0.9983, 0.0816], ["Ga", 0.2418, 0.2505, 0.0781], ["Ga", 0.999, 0.4979, 0.0821], ["Ga", 0.2522, 0.7456, 0.0822], ["Ga", 0.4972, 0.0037, 0.0813], ["Ga", 0.7512, 0.2489, 0.0808], ["Ga", 0.5003, 0.4971, 0.0822], ["Ga", 0.7442, 0.7546, 0.0835], ["As", 0.1147, 0.3878, 0.0345], ["As", 0.3686, 0.119, 0.0375], ["As", 0.1288, 0.8659, 0.0394], ["As", 0.3814, 0.6255, 0.0415], ["As", 0.6147, 0.3653, 0.0376], ["As", 0.8796, 0.1203, 0.0402], ["As", 0.6204, 0.8741, 0.0416], ["As", 0.8622, 0.6191, 0.0436], ["Ga", 0.9768, 0.2602, 0.9952], ["Ga", 0.2902, 0.9507, 0.9975], ["Ga", 0.9701, 0.7609, 0.0056], ["Ga", 0.2748, 0.4976, 0.9968], ["Ga", 0.4595, 0.2684, 0.9945], ["Ga", 0.7703, 0.9694, 0.0031], ["Ga", 0.5029, 0.7479, 0.9966], ["Ga", 0.6904, 0.5429, 0.0085], ["O", 0.3411, 0.22, 0.7294], ["O", 0.1007, 0.5137, 0.7922], ["N", 0.4215, 0.6615, 0.5247], ["O", 0.7862, 0.1082, 0.578], ["Si", 0.2044, 0.935, 0.9078], ["O", 0.4577, 0.1159, 0.6689], ["N", 0.8615, 0.3365, 0.5769], ["O", 0.5324, 0.0512, 0.8934], ["Si", 0.3571, 0.5267, 0.6176], ["B", 0.3483, 0.9898, 0.5285], ["Si", 0.4648, 0.0521, 0.6245], ["O", 0.3034, 0.524, 0.7998], ["Si", 0.9531, 0.9614, 0.8786], ["O", 0.4315, 0.2954, 0.7999], ["Si", 0.9941, 0.0598, 0.486], ["O", 0.0793, 0.4813, 0.4795], ["N", 0.7862, 0.8628, 0.763], ["Si", 0.354, 0.1076, 0.7007], ["O", 0.1462, 0.7595, 0.4536], ["B", 0.0141, 0.6452, 0.5821], ["Si", 0.7683, 0.9206, 0.8111], ["O", 0.3295, 0.9815, 0.8911], ["Si", 0.5443, 0.6324, 0.4955], ["Si", 0.3187, 0.9828, 0.7839], ["N", 0.4834, 0.6753, 0.8248], ["Si", 0.6338, 0.8315, 0.6188], ["B", 0.1519, 0.8316, 0.7503], ["N", 0.8435, 0.4298, 0.6842], ["O", 0.0266, 0.6635, 0.9612], ["O", 0.5665, 0.4829, 0.4992], ["N", 0.6153, 0.6507, 0.8844], ["Si", 0.7212, 0.1372, 0.4909], ["Si", 0.4722, 0.7114, 0.6686], ["O", 0.7709, 0.8112, 0.6152], ["O", 0.3982, 0.8532, 0.9766], ["Si", 0.9978, 0.5701, 0.511], ["B", 0.8741, 0.4387, 0.8399], ["Si", 0.6203, 0.8058, 0.8794], ["O", 0.2416, 0.4949, 0.6429], ["B", 0.1873, 0.4398, 0.4981], ["O", 0.9026, 0.0645, 0.9089], ["O", 0.9806, 0.2254, 0.7003], ["Si", 0.5218, 0.3277, 0.8352], ["O", 0.8361, 0.3725, 0.8695], ["Si", 0.5121, 0.8153, 0.8084], ["B", 0.4214, 0.1855, 0.5544], ["O", 0.2371, 0.0563, 0.6794], ["O", 0.6733, 0.2641, 0.5089], ["B", 0.3347, 0.5727, 0.535], ["N", 0.3294, 0.1175, 0.5347], ["O", 0.6788, 0.4872, 0.6409], ["O", 0.5547, 0.6389, 0.4478], ["O", 0.0935, 0.1246, 0.5125], ["O", 0.5792, 0.9676, 0.6242], ["N", 0.5214, 0.4767, 0.8401], ["N", 0.9252, 0.6329, 0.7611], ["O", 0.8229, 0.6576, 0.9258], ["Si", 0.9073, 0.117, 0.6815], ["O", 0.9277, 0.7277, 0.5763], ["Si", 0.319, 0.2459, 0.7759], ["Si", 0.8336, 0.8123, 0.9328], ["Si", 0.5595, 0.1871, 0.9085], ["O", 0.7266, 0.0587, 0.9619], ["B", 0.8723, 0.4092, 0.5485], ["Si", 0.0151, 0.7995, 0.4659], ["N", 0.0696, 0.5865, 0.551], ["O", 0.0708, 0.5996, 0.8989], ["O", 0.4174, 0.927, 0.8127], ["Si", 0.7987, 0.3571, 0.9157], ["O", 0.6597, 0.2707, 0.617], ["O", 0.0993, 0.2065, 0.9625], ["B", 0.677, 0.1602, 0.8007], ["O", 0.7674, 0.8508, 0.4677], ["O", 0.4629, 0.2877, 0.5368], ["Si", 0.1008, 0.5176, 0.6484], ["Si", 0.3409, 0.0065, 0.4562], ["O", 0.2941, 0.9436, 0.4959], ["O", 0.4162, 0.8307, 0.6902], ["O", 0.5018, 0.1974, 0.9502], ["B", 0.8611, 0.8281, 0.5847], ["O", 0.5088, 0.8074, 0.7609], ["N", 0.7065, 0.2251, 0.9065], ["O", 0.2485, 0.5943, 0.9543], ["O", 0.0722, 0.5674, 0.6931], ["O", 0.2746, 0.5194, 0.5049], ["O", 0.644, 0.4471, 0.7071], ["O", 0.6598, 0.0178, 0.5058], ["O", 0.4233, 0.9156, 0.5481], ["Si", 0.7325, 0.9869, 0.74], ["B", 0.4492, 0.9643, 0.8924], ["N", 0.8803, 0.9513, 0.8379], ["Si", 0.6027, 0.4044, 0.6127], ["Si", 0.5819, 0.3651, 0.5271], ["O", 0.0263, 0.0845, 0.4409], ["O", 0.6853, 0.6515, 0.7424], ["Si", 0.4431, 0.5454, 0.8028], ["O", 0.8788, 0.4815, 0.5188], ["B", 0.1441, 0.1073, 0.9565], ["Si", 0.9599, 0.5328, 0.7955], ["O", 0.4837, 0.6163, 0.7025], ["N", 0.194, 0.0026, 0.9528], ["O", 0.3945, 0.0034, 0.7376], ["B", 0.2338, 0.0006, 0.6424], ["O", 0.0051, 0.9167, 0.4929], ["N", 0.6156, 0.6394, 0.9707], ["Si", 0.7908, 0.2318, 0.6008], ["O", 0.3382, 0.9835, 0.6232], ["O", 0.6888, 0.1487, 0.4424], ["Si", 0.712, 0.8787, 0.5105], ["O", 0.9749, 0.0077, 0.664], ["O", 0.6216, 0.4313, 0.5667], ["O", 0.0989, 0.9786, 0.8793], ["O", 0.88, 0.7331, 0.7017], ["O", 0.0506, 0.3826, 0.6473], ["B", 0.0121, 0.9736, 0.6268], ["O", 0.9519, 0.6791, 0.4825], ["O", 0.7114, 0.8512, 0.9123], ["N", 0.7068, 0.0568, 0.7853], ["N", 0.6439, 0.8504, 0.8317], ["O", 0.866, 0.2102, 0.6441], ["B", 0.8396, 0.998, 0.5737], ["N", 0.9336, 0.9497, 0.596], ["O", 0.6014, 0.7582, 0.6583], ["O", 0.0444, 0.6162, 0.6211], ["O", 0.6443, 0.2565, 0.8166], ["O", 0.4879, 0.8493, 0.89], ["O", 0.2058, 0.3226, 0.5033], ["O", 0.3232, 0.9208, 0.4197], ["Si", 0.954, 0.5831, 0.9262], ["Si", 0.6702, 0.596, 0.9273], ["Si", 0.4895, 0.8929, 0.7243], ["O", 0.1969, 0.7938, 0.9165], ["O", 0.9426, 0.8379, 0.9045], ["O", 0.6943, 0.4553, 0.9274], ["O", 0.8642, 0.1197, 0.4943], ["Si", 0.7982, 0.1346, 0.9314], ["B", 0.2061, 0.458, 0.7907], ["O", 0.8921, 0.4026, 0.8016], ["Si", 0.8086, 0.722, 0.7436], ["O", 0.4667, 0.1486, 0.5896], ["N", 0.2693, 0.1431, 0.4561], ["Si", 0.9976, 0.6623, 0.7169], ["O", 0.6111, 0.9608, 0.716], ["N", 0.6048, 0.7675, 0.5128], ["O", 0.4621, 0.4281, 0.6224], ["O", 0.2141, 0.3412, 0.7804], ["O", 0.8082, 0.0687, 0.7112], ["O", 0.4917, 0.2667, 0.8753], ["Si", 0.1532, 0.6679, 0.9318], ["O", 0.5097, 0.5084, 0.7641], ["N", 0.7955, 0.8982, 0.5509], ["O", 0.3951, 0.6568, 0.6343], ["O", 0.0991, 0.7659, 0.7257], ["O", 0.8643, 0.2581, 0.9509], ["Si", 0.4892, 0.7854, 0.5449], ["O", 0.2881, 0.1176, 0.7944], ["O", 0.947, 0.8402, 0.4241], ["O", 0.1345, 0.9643, 0.6242], ["O", 0.8726, 0.3569, 0.4375], ["Si", 0.5859, 0.5564, 0.7281], ["B", 0.7277, 0.4535, 0.6768], ["Si", 0.9374, 0.3343, 0.6708], ["N", 0.208, 0.8962, 0.7746], ["N", 0.8563, 0.8471, 0.9789], ["Si", 0.2229, 0.1798, 0.5024], ["O", 0.3614, 0.3804, 0.9788], ["O", 0.9104, 0.5578, 0.841], ["O", 0.4804, 0.0312, 0.4595], ["B", 0.5466, 0.5981, 0.8535], ["O", 0.5463, 0.7708, 0.5874], ["O", 0.3219, 0.5351, 0.5724], ["O", 0.9136, 0.4522, 0.9333]]}, "definitions": "The barrier for holes is the channel's valence edge less the insulator's, and that for electrons is the insulator's conduction edge less the channel's. By our own rule, the glass's valence edge passes over one filled level for every 20 anions, which in oxides usually puts it 0.2 to 0.7 eV under the highest, and with nitrogen can put it further. Its conduction edge passes over up to as many empty levels that are spread over fewer than ten atoms.", "notes_on_the_results": {"why_null": "Most of this design's stacks have no gap, so charge can cross their interfaces and pin the line-up. The mean barriers are left null, as are those of each stack with no gap."}, "run_times": ["r²SCAN and HSE06 on the channel's crystal in our DFT code (8 atoms): 46 s on 16 vCPUs (Intel Xeon).", "melt, quench and vibrations of the glass with PET-MAD, 6 runs (126 atoms): 1,902 to 2,313 s each on 4 vCPUs (AMD EPYC, Intel Xeon).", "r²SCAN relaxation of the glass in our DFT code, with no result: 1,329 s on 16 vCPUs (Intel Xeon).", "r²SCAN relaxation of the glass in our DFT code, 5 runs (126 atoms): 247 to 482 s each on 16 vCPUs (Intel Xeon).", "levels of the glass in our DFT code, once with HSE06 and twice with dielectric-dependent PBE0, 5 runs (126 atoms): 265 to 367 s each on 16 vCPUs (AMD EPYC, Intel Xeon).", "melt and quench of the insulator on the channel with PET-MAD, 10 runs (260 atoms): 509 to 1,192 s each on 16 vCPUs (AMD EPYC, Intel Xeon).", "r²SCAN relaxation of the stack in our DFT code, 10 runs (260 atoms): 270 to 664 s each on 16 vCPUs (Intel Xeon)."]}